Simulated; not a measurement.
{"formula": "YSc5Ni2", "space_group": "Cmcm", "property": "Bader charges", "method": {"name": "r²SCAN, with Bader's analysis of the density", "program": "our DFT code", "known_error": "In our tests on over 100 crystals, our DFT code's and VASP's mean charges of an element differed by 0.01 e in the median, and by about 0.3 e at most, in perchlorates, where our DFT code's match a calculation with all the electrons."}, "notes": ["Sites are numbered by element in the order of the structure's list, and are given only where an element's atoms differ by 0.05 e or more.", "A Bader charge is not an oxidation state: in a salt it's usually smaller, and in an alloy it also counts how the atoms share the space.", "Our own script averages the atoms' charges, and gives any maximum of the density on a bond between two like atoms of a non-metal or metalloid to those atoms.", "Electrons between the atoms, as in an electride, count as an atom's unless the density has a maximum there."], "caution": "The crystal's structure or ground state is in some doubt; see the notes after the results.", "structure": {"cell": {"a": 3.466, "b": 12.042, "c": 16.801}, "sites": [["Y", "4c", 0, 0.1432, 0.25], ["Sc", "4c", 0, 0.8766, 0.25], ["Sc", "8f", 0, 0.1607, 0.0494], ["Sc", "8f", 0, 0.436, 0.097], ["Ni", "8f", 0, 0.2347, 0.6263]], "relaxed_in": "r²SCAN", "starting_structure": "a calculated one from the Alexandria database"}, "values": {"mean_charges_e": {"Y": 1.31, "Sc": 0.77, "Ni": -2.58}, "charges_of_unlike_sites_e": {"Sc1": 0.36, "Sc2": 0.94, "Sc3": 0.81}, "mean_basin_volumes_Å3": {"Y": 20.1, "Sc": 18.8, "Ni": 30.5}}, "ground_state": {"method": "r²SCAN", "program": "our DFT code", "energy_above_hull_meV_per_atom": 93, "magnetic_order": "antiferromagnetic"}, "notes_on_the_results": {"notes": ["The remaining notes are on the crystal's structure and ground state.", "Only some starts reach its moments, and DFT often gives such a metal moments that the real one lacks, so this one's may not be real."]}, "run_times": {"this_property": ["Our DFT code, r²SCAN single point with Bader charges (32 atoms, 160 k-points, spin-polarised): 6.4 min on 16 vCPUs (Intel Xeon)."]}}